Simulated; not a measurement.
{"series": "Ta through sheets with one chalcogen vacancy in the upper face", "what_changes": "the sheet", "about": "These values are gathered from the members' own records, and the series may have further members that aren't given here. A pair of members is compared in the methods that have both. The methods disagree on it if two put it in opposite orders, each by more than any stated margin, and it's otherwise too close to tell if one is within that margin. Signs are counted likewise. A percentage is null where the mean size is within the margin. Agreement between methods doesn't show that they're right.", "quantities": [{"quantity": "the barrier for one neutral atom to pass through, from where it lands on the upper face (0 where it falls into the opening; a low one can hide a deep trap, as it leaves out the energy to get away), in eV", "methods_and_checks": ["Plane-wave PAW DFT in our DFT code, on a neutral, free-standing sheet. r²SCAN+rVV10 (in TaS₂ and NbS₂, rev-vdW-DF2) relaxed the minima and paths, which the learned potential PET-MAD-S 1.6 proposed, and the other functionals are single points at its structures. The barriers are unchecked, as we found no measured one for a metal's passage through a known opening. Against related measurements, mostly on supported sheets or bulk crystals, r²SCAN+rVV10 missed two of our marks. Taking a top under the free atom's energy plus 0.3 eV as passable, it gave 4 of 5 reported outcomes (3 of them inferred with DFT's help), but not the only one that was blocked, Au at bilayer silica. For K on graphene it gave a binding 46% (0.46 eV) stronger, and a height just over 7% lower, than those on graphite, against marks of 25% and 7%. It met our marks on 6 bond lengths in graphene's holes (1.2% off on average; 4 are EXAFS fits of N-doped carbon powders) and on adatoms' sites and magnetism (5 of 6 right, but not Co's site). The search can miss a lower path or minimum. A second one, with other random starts and twice the effort, moved 5 of 58 random cases' barriers by over 0.1 eV: one down by 0.4 eV (53%), and four up by 8 to 14%. Another learned potential led DFT to a barrier over 0.1 eV lower in 2 of 27 (by 4 to 5%), and to such a deeper minimum in 1 of 28 (by 7% of its binding). Cells about twice as large moved 10 barriers by 0.05 eV on average (1.5% of their mean, but 45% of the smallest), and their binding energies by up to 7%, though the cases that depend most on the k-mesh weren't among them. In 4 cases VASP, on the same structures, differed by up to 0.02 eV in the barrier (at most 8%) and up to 0.13 eV in the binding energy (29% of that one)."], "members": [{"member": "monolayer 1H-MoSe₂", "note": "On the way from below the atom meets a trap, out of which it has to climb about 1.5 eV in r²SCAN+rVV10, more than the barrier from that side. A negative barrier means that those single points put the top's structure under the landing's, so that they show no barrier at that structure. In r²SCAN+rVV10 the cell's moment is 1 μB at the upper landing and 3 at the top, so the barrier assumes that the spin changes freely on the way. The path crosses the sheet about 3.4 Å from the defect's middle, and so beside the opening.", "r²SCAN+rVV10": 4.16, "HSE06+rVV10": 4.34, "rev-vdW-DF2": 4.49, "RPBE": 4.09}, {"member": "monolayer 1H-MoS₂", "note": "On the way from below the atom meets a trap, out of which it has to climb about 2.8 eV in r²SCAN+rVV10, more than the barrier from that side.", "r²SCAN+rVV10": 3.59, "HSE06+rVV10": 3.75, "rev-vdW-DF2": 3.44, "RPBE": 3.32}, {"member": "monolayer 1H-MoTe₂", "note": "In r²SCAN+rVV10 the opening holds the atom 4.8 eV more tightly than the perfect sheet does, so getting away costs more than passing.", "r²SCAN+rVV10": 1.96, "HSE06+rVV10": 1.55, "rev-vdW-DF2": 2.19, "RPBE": 2.17}, {"member": "monolayer 1H-NbS₂", "note": "On the way from below the atom meets a trap, out of which it has to climb about 1.8 eV in rev-vdW-DF2, more than the barrier from that side.", "rev-vdW-DF2": 1.37, "RPBE": 1.44}, {"member": "monolayer 1H-TaS₂", "rev-vdW-DF2": 2.04, "r²SCAN+rVV10": 2.07, "RPBE": 2.22}, {"member": "monolayer 1H-WSe₂", "note": "On the way from below the atom meets a trap, out of which it has to climb about 2.6 eV in r²SCAN+rVV10, more than the barrier from that side. In r²SCAN+rVV10 the cell's moment is 1 μB at the upper landing and 3 at the top, so the barrier assumes that the spin changes freely on the way.", "r²SCAN+rVV10": 4.37, "HSE06+rVV10": 4.51, "rev-vdW-DF2": 4.68, "RPBE": 4.25}, {"member": "monolayer 1H-WS₂", "note": "On the way from below the atom meets a trap, out of which it has to climb about 3.1 eV in r²SCAN+rVV10, more than the barrier from that side.", "r²SCAN+rVV10": 4.16, "HSE06+rVV10": 4.36, "rev-vdW-DF2": 3.92, "RPBE": 3.85}, {"member": "monolayer 1T-HfSe₂", "note": "The finer k-mesh moved r²SCAN+rVV10's barrier from 1.33 to 1.60 eV, so it probably depends on the cell's size too.", "r²SCAN+rVV10": 1.6, "HSE06+rVV10": 1.67, "rev-vdW-DF2": 1.23, "RPBE": 1.35}, {"member": "monolayer 1T-HfS₂", "r²SCAN+rVV10": 2.35, "HSE06+rVV10": 2.45, "rev-vdW-DF2": 1.96, "RPBE": 2.21}, {"member": "monolayer 1T-PtSe₂", "note": "On the way from below the atom meets a trap, out of which it has to climb about 0.8 eV in r²SCAN+rVV10, more than the barrier from that side. In r²SCAN+rVV10 the cell's moment is 1 μB at the upper landing and 3 at the top, so the barrier assumes that the spin changes freely on the way. The finer k-mesh moved r²SCAN+rVV10's barrier from 3.00 to 3.44 eV, so it probably depends on the cell's size too.", "r²SCAN+rVV10": 3.44, "HSE06+rVV10": 3.59, "rev-vdW-DF2": 2.95, "RPBE": 2.68}, {"member": "monolayer 1T-PtS₂", "note": "A trap lies on the path, out of which the atom has to climb about 3.9 eV in r²SCAN+rVV10, more than the barrier from above. On the way from below the atom meets a trap, out of which it has to climb about 1.4 eV in r²SCAN+rVV10, more than the barrier from that side. In r²SCAN+rVV10 the cell's moment is 1 μB at the upper landing and 5 at the top, so the barrier assumes that the spin changes freely on the way. In its deepest minimum the guest has taken the site of one Pt, which it has pushed 2.1 Å away. That minimum still counts, as that atom keeps at least half of its bonds. The finer k-mesh moved r²SCAN+rVV10's barrier from 3.38 to 3.66 eV, so it probably depends on the cell's size too.", "r²SCAN+rVV10": 3.66, "HSE06+rVV10": 3.75, "rev-vdW-DF2": 3.72, "RPBE": 3.69}, {"member": "monolayer 1T-SnS₂", "note": "A trap lies on the path, out of which the atom has to climb about 1.4 eV in r²SCAN+rVV10, more than the barrier from above. The finer k-mesh moved r²SCAN+rVV10's binding energy from 9.35 to 9.02 eV, so it probably depends on the cell's size too. The finer k-mesh moved r²SCAN+rVV10's barrier from 0.22 to 0.33 eV, so it probably depends on the cell's size too.", "r²SCAN+rVV10": 0.33, "HSE06+rVV10": 0.4, "rev-vdW-DF2": 0.15, "RPBE": 0.09}, {"member": "monolayer 1T-TiS₂", "note": "A trap lies on the path, out of which the atom has to climb about 1.8 eV in r²SCAN+rVV10, more than the barrier from above. On the way from below the atom meets a trap, out of which it has to climb about 1.3 eV in r²SCAN+rVV10, more than the barrier from that side. In r²SCAN+rVV10 the cell's moment is 1 μB at the upper landing and 3 at the top, so the barrier assumes that the spin changes freely on the way. At the landing from above the guest has pulled one of the sheet's atoms from its place, so the opening has changed.", "r²SCAN+rVV10": 1.3, "HSE06+rVV10": 1.1, "rev-vdW-DF2": 1.35, "RPBE": 1.32}, {"member": "monolayer 1T-ZrS₂", "note": "A trap lies on the path, out of which the atom has to climb about 1.3 eV in r²SCAN+rVV10, more than the barrier from above.", "HSE06+rVV10": 1.54, "rev-vdW-DF2": 1.13, "RPBE": 1.08}, {"member": "monolayer GaS", "note": "A trap lies on the path, out of which the atom has to climb about 4.0 eV in r²SCAN+rVV10, more than the barrier from above. On the way from below the atom meets a trap, out of which it has to climb about 2.6 eV in r²SCAN+rVV10, more than the barrier from that side. A negative barrier means that those single points put the top's structure under the landing's, so that they show no barrier at that structure. In r²SCAN+rVV10 the cell's moment is 1 μB at the upper landing and 3 at the top, so the barrier assumes that the spin changes freely on the way. The top is a crossing of two electronic states, and not a smooth saddle. Other functionals would put that crossing elsewhere, so their single points there are probably too low.", "r²SCAN+rVV10": 2.51, "HSE06+rVV10": 2.55, "rev-vdW-DF2": 2.46, "RPBE": 2.29}, {"member": "monolayer GaSe", "note": "A trap lies on the path, out of which the atom has to climb about 1.9 eV in r²SCAN+rVV10, more than the barrier from above. On the way from below the atom meets a trap, out of which it has to climb about 2.2 eV in r²SCAN+rVV10, more than the barrier from that side. In r²SCAN+rVV10 the opening holds the atom 5.4 eV more tightly than the perfect sheet does, so getting away costs more than passing. At the landing from below the guest has pulled one of the sheet's atoms from its place, so the opening has changed.", "r²SCAN+rVV10": 0.52, "HSE06+rVV10": 0.63, "rev-vdW-DF2": 0.25, "RPBE": 0.21}, {"member": "monolayer InSe", "note": "A trap lies on the path, out of which the atom has to climb about 0.9 eV in r²SCAN+rVV10, more than the barrier from above. On the way from below the atom meets a trap, out of which it has to climb about 0.9 eV in r²SCAN+rVV10, more than the barrier from that side. The finer k-mesh moved r²SCAN+rVV10's barrier from 0.43 to 0.51 eV, so it probably depends on the cell's size too.", "r²SCAN+rVV10": 0.51, "HSE06+rVV10": 0.39, "rev-vdW-DF2": 0.36, "RPBE": 0.51}]}, {"quantity": "the atom's binding energy in the deepest minimum that was found at the opening with the sheet's atoms in their places, from the free atom (positive where it binds), in eV", "methods_and_checks": ["Plane-wave PAW DFT in our DFT code, on a neutral, free-standing sheet. r²SCAN+rVV10 (in TaS₂ and NbS₂, rev-vdW-DF2) relaxed the minima and paths, which the learned potential PET-MAD-S 1.6 proposed, and the other functionals are single points at its structures. The barriers are unchecked, as we found no measured one for a metal's passage through a known opening. Against related measurements, mostly on supported sheets or bulk crystals, r²SCAN+rVV10 missed two of our marks. Taking a top under the free atom's energy plus 0.3 eV as passable, it gave 4 of 5 reported outcomes (3 of them inferred with DFT's help), but not the only one that was blocked, Au at bilayer silica. For K on graphene it gave a binding 46% (0.46 eV) stronger, and a height just over 7% lower, than those on graphite, against marks of 25% and 7%. It met our marks on 6 bond lengths in graphene's holes (1.2% off on average; 4 are EXAFS fits of N-doped carbon powders) and on adatoms' sites and magnetism (5 of 6 right, but not Co's site). The search can miss a lower path or minimum. A second one, with other random starts and twice the effort, moved 5 of 58 random cases' barriers by over 0.1 eV: one down by 0.4 eV (53%), and four up by 8 to 14%. Another learned potential led DFT to a barrier over 0.1 eV lower in 2 of 27 (by 4 to 5%), and to such a deeper minimum in 1 of 28 (by 7% of its binding). Cells about twice as large moved 10 barriers by 0.05 eV on average (1.5% of their mean, but 45% of the smallest), and their binding energies by up to 7%, though the cases that depend most on the k-mesh weren't among them. In 4 cases VASP, on the same structures, differed by up to 0.02 eV in the barrier (at most 8%) and up to 0.13 eV in the binding energy (29% of that one)."], "members": [{"member": "monolayer 1H-MoSe₂", "note": "The path crosses the sheet about 3.4 Å from the defect's middle, and so beside the opening.", "r²SCAN+rVV10": 6.38, "HSE06+rVV10": 6.57, "rev-vdW-DF2": 6.34, "RPBE": 5.37}, {"member": "monolayer 1H-MoS₂", "note": "In r²SCAN+rVV10 a minimum with an atom of the sheet out of its place lies 0.67 eV deeper.", "r²SCAN+rVV10": 6.29, "HSE06+rVV10": 6.46, "rev-vdW-DF2": 6.22, "RPBE": 5.28}, {"member": "monolayer 1H-MoTe₂", "r²SCAN+rVV10": 7.25, "HSE06+rVV10": 7.65, "rev-vdW-DF2": 7.1, "RPBE": 6.18}, {"member": "monolayer 1H-NbS₂", "note": "In its deepest minimum the guest has taken the site of one Nb, which it has pushed 2.1 Å away. That minimum still counts, as that atom keeps at least half of its bonds.", "rev-vdW-DF2": 7.43, "r²SCAN+rVV10": 7.32, "RPBE": 6.54}, {"member": "monolayer 1H-TaS₂", "rev-vdW-DF2": 6.86, "r²SCAN+rVV10": 6.63, "RPBE": 6.05}, {"member": "monolayer 1H-WSe₂", "r²SCAN+rVV10": 6.14, "HSE06+rVV10": 6.24, "rev-vdW-DF2": 6.06, "RPBE": 5.09}, {"member": "monolayer 1H-WS₂", "r²SCAN+rVV10": 5.96, "HSE06+rVV10": 6.07, "rev-vdW-DF2": 5.86, "RPBE": 4.91}, {"member": "monolayer 1T-HfSe₂", "note": "The finer k-mesh moved r²SCAN+rVV10's barrier from 1.33 to 1.60 eV, so it probably depends on the cell's size too.", "r²SCAN+rVV10": 5.49, "HSE06+rVV10": 5.57, "rev-vdW-DF2": 5.56, "RPBE": 4.8}, {"member": "monolayer 1T-HfS₂", "r²SCAN+rVV10": 5.88, "HSE06+rVV10": 5.96, "rev-vdW-DF2": 5.95, "RPBE": 5.15}, {"member": "monolayer 1T-PtSe₂", "note": "In r²SCAN+rVV10 a minimum away from the opening lies 0.23 eV deeper. In its deepest minimum the guest has opened a bond of the sheet, and pushed one Pt 1.6 Å from its site. That minimum still counts, as each atom keeps at least half of its bonds. The finer k-mesh moved r²SCAN+rVV10's barrier from 3.00 to 3.44 eV, so it probably depends on the cell's size too.", "r²SCAN+rVV10": 7.87, "HSE06+rVV10": 7.79, "rev-vdW-DF2": 7.56, "RPBE": 6.65}, {"member": "monolayer 1T-PtS₂", "note": "In r²SCAN+rVV10 a minimum with an atom of the sheet out of its place lies 1.61 eV deeper. In r²SCAN+rVV10 a minimum away from the opening lies 0.52 eV deeper. In its deepest minimum the guest has taken the site of one Pt, which it has pushed 2.1 Å away. That minimum still counts, as that atom keeps at least half of its bonds. The finer k-mesh moved r²SCAN+rVV10's barrier from 3.38 to 3.66 eV, so it probably depends on the cell's size too.", "r²SCAN+rVV10": 8.06, "HSE06+rVV10": 8.03, "rev-vdW-DF2": 7.94, "RPBE": 7.13}, {"member": "monolayer 1T-SnS₂", "note": "In its deepest minimum the guest has taken the site of one Sn, which it has pushed 1.9 Å away. That minimum still counts, as that atom keeps at least half of its bonds and this is a landing. The finer k-mesh moved r²SCAN+rVV10's binding energy from 9.35 to 9.02 eV, so it probably depends on the cell's size too. The finer k-mesh moved r²SCAN+rVV10's barrier from 0.22 to 0.33 eV, so it probably depends on the cell's size too.", "r²SCAN+rVV10": 9.02, "HSE06+rVV10": 8.79, "rev-vdW-DF2": 9.49, "RPBE": 8.51}, {"member": "monolayer 1T-TiS₂", "note": "At the landing from above the guest has pulled one of the sheet's atoms from its place, so the opening has changed.", "r²SCAN+rVV10": 6.94, "HSE06+rVV10": 6.77, "rev-vdW-DF2": 7.0, "RPBE": 6.35}, {"member": "monolayer 1T-ZrS₂", "note": "In r²SCAN+rVV10 a minimum with an atom of the sheet out of its place lies 0.06 eV deeper.", "r²SCAN+rVV10": 6.3, "HSE06+rVV10": 6.34, "rev-vdW-DF2": 6.36, "RPBE": 5.57}, {"member": "monolayer GaS", "note": "The top is a crossing of two electronic states, and not a smooth saddle. Other functionals would put that crossing elsewhere, so their single points there are probably too low.", "r²SCAN+rVV10": 6.35, "HSE06+rVV10": 6.36, "rev-vdW-DF2": 6.19, "RPBE": 5.42}, {"member": "monolayer GaSe", "note": "At the landing from below the guest has pulled one of the sheet's atoms from its place, so the opening has changed.", "r²SCAN+rVV10": 6.79, "HSE06+rVV10": 6.8, "rev-vdW-DF2": 6.58, "RPBE": 5.83}, {"member": "monolayer InSe", "note": "In r²SCAN+rVV10 a minimum with an atom of the sheet out of its place lies 0.7 eV deeper. The finer k-mesh moved r²SCAN+rVV10's barrier from 0.43 to 0.51 eV, so it probably depends on the cell's size too.", "HSE06+rVV10": 5.1, "rev-vdW-DF2": 5.04, "RPBE": 4.18}]}]}